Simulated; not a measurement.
{"formula": "Ce(IO3)3", "space_group": "P2_1/c", "property": "magnetic ground state among collinear orders", "method": {"name": "r²SCAN", "program": "dft", "known_error": "On compounds of Ce, Yb and the actinides in our tests, it told rightly whether a magnet has a net moment or is an antiferromagnet in 29 of 41, and gave moments to 30 of 43 that have no magnetic order. Its competing phases and elements may have used any of our builds. Put on one zero, their energies agreed within 0.13 meV per atom in nine of ten, but about one magnetic run in fifty ended in another state."}, "notes": ["The moments are spins alone, and a site's is that within a sphere whose radius is about 0.4 of its atom's shortest bond.", "The values with spin–orbit coupling rest on a further run, with no atom moved and the spins started along c. All the others leave it out. A small change in Ce's spin doesn't show that the coupling matters little.", "r²SCAN leaves the 4f electron of trivalent Ce at the Fermi level, which can make an insulator a metal. A partly filled 4f shell has several states in r²SCAN, and a calculation can end in one that is up to 0.1 eV per atom above the lowest.", "The moment on Ce is the spin alone, without the orbital moment, which opposes the spin and is usually larger."], "caution": "Some of these results are doubtful; see the notes after them.", "structure": {"cell": {"a": 8.904, "b": 5.999, "c": 16.895, "beta": 114.64}, "sites": [["Ce", "4e", 0.1388, 0.2341, 0.0993], ["I", "4e", 0.0703, 0.1871, 0.35], ["I", "4e", 0.3601, 0.6387, 0.5226], ["I", "4e", 0.415, 0.5929, 0.8008], ["O", "4e", 0.0613, 0.0488, 0.704], ["O", "4e", 0.0938, 0.0914, 0.4571], ["O", "4e", 0.0939, 0.6097, 0.6703], ["O", "4e", 0.136, 0.6002, 0.4908], ["O", "4e", 0.3321, 0.5912, 0.8822], ["O", "4e", 0.3419, 0.1802, 0.2549], ["O", "4e", 0.3595, 0.0854, 0.9476], ["O", "4e", 0.3724, 0.4968, 0.1331], ["O", "4e", 0.4042, 0.0273, 0.1197]], "relaxed_in": "r²SCAN", "starting_structure": "a measured one from the Crystallography Open Database"}, "values": {"magnetic_order": "ferromagnetic", "kind_of_order_is_decided_in_this_method": false, "net_moment_μB_per_formula_unit": 1.0, "magnetisation_T": 0.057, "site_moments_μB": {"Ce": 0.95}, "with_spin_orbit": {"sizes_of_spin_moments_μB": {"Ce": 0.94}, "net_spin_moment_μB_per_formula_unit": 0.99}, "without_it_on_the_same_k_points": {"sizes_of_spin_moments_μB": {"Ce": 0.95}, "net_spin_moment_μB_per_formula_unit": 1.0}, "list_of_orders": [{"order": "spins opposed in none of the Ce–Ce pairs at 4.28 Å, all at 4.54 Å, half at 7.00 Å and half at 7.18 Å", "energy_meV_per_magnetic_atom": -0.4}, {"order": "spins opposed in none of the Ce–Ce pairs at 4.28 Å, none at 4.54 Å, all at 7.00 Å and all at 7.18 Å", "energy_meV_per_magnetic_atom": -0.3}, {"order": "spins opposed in all of the Ce–Ce pairs at 4.28 Å, all at 4.54 Å, none at 7.00 Å and none at 7.18 Å", "energy_meV_per_magnetic_atom": -0.3}, {"order": "spins opposed in half of the Ce–Ce pairs at 4.28 Å, half at 4.54 Å, half at 7.00 Å and half at 7.18 Å", "energy_meV_per_magnetic_atom": -0.3}, {"order": "parallel spins", "energy_meV_per_magnetic_atom": 0}]}, "ground_state": {"method": "r²SCAN", "program": "dft", "energy_above_hull_meV_per_atom": 19}, "notes_on_the_results": {"notes": ["By their coarse meshes of k-points, the list's energies can be several meV off.", "The lowest orders that were compared lie within 1 meV per magnetic atom of each other, so in this method the crystal would order only below about 10 K, if at all, unless other pairs of spins couple more strongly.", "The magnetic order is undecided, since the lowest states are too close to rank with confidence. One of them has opposed spins and no net moment, and the values are for another.", "This is the lowest state found from 13 collinear starts. The list's distances and energies, per Ce, are from rougher runs with fewer k-points, on the structure relaxed from parallel spins. The differences below zero are too small for those runs to tell, and the lowest had no final run. In the rougher runs, an opposed order at +0.5 meV per Ce has a gap in r²SCAN that is 0.07 eV wider than parallel spins'. The list leaves out further states, from −0.1 up.", "Beside the open 4f shell of trivalent Ce, the gap in r²SCAN usually opens at the 4f levels, and one of this size was typically a third of HSE06's in our tests."]}}